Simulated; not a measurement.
{"formula": "Cu2CdGeS4", "space_group": "Pmn2_1", "property": "relaxed structure and ground state", "method": {"name": "r²SCAN+D4", "program": "dft", "in_general": "The crystal is relaxed with density functional theory in a plane-wave PAW code, using r²SCAN+D4, with spin. That is r²SCAN, a meta-GGA functional, with the D4 correction for dispersion forces. DFT starts from a learned potential's guess (PET-MAD or PET-OMat) where that lies near the starting structure, and from the starting structure too where the guess goes far. A few collinear magnetic orders are tried wherever a moment survives, and the relaxation keeps the starting symmetry unless such an order lowers it. All this is at 0 K, for perfectly ordered crystals, without zero-point energy, spin–orbit coupling or a Hubbard U. D4 adds an attraction between pairs of atoms, whose strength goes by their elements, their numbers of neighbours and their estimated charges, and a term for triples. For many elements the pairs' strength can change abruptly with the number of neighbours, which put steps of up to 40 meV per atom in the energies of their measured crystals as we scaled the cells. Such steps turned up with Be, Na, Mg, K, Ca, Cr, Mn, Fe, Co, Ni, Rb, Sr, Tc, Ru, Pd, In, Sn, Cs, Ba, Eu, Re, Os, Tl and Pb, though seldom with some of them. Smaller ones, of up to about 7 meV per atom, also turned up with some of the other elements, most often Mo and W."}, "values": {"volume_Å3_per_atom": 19.54, "density_g_per_cm3": 4.68, "formation_energy_eV_per_atom": -0.524, "band_gap_eV": 0.86, "least_direct_gap_eV": 0.86, "magnetic_order": "none"}, "structure": {"cell": {"a": 7.667, "b": 6.506, "c": 6.269}, "sites": [["Cu", "4b", 0.2491, 0.1722, 0], ["Cd", "2a", 0, 0.3421, 0.4983], ["Ge", "2a", 0, 0.6777, 0.9957], ["S", "2a", 0, 0.3447, 0.9027], ["S", "2a", 0, 0.7048, 0.3526], ["S", "4b", 0.2307, 0.8451, 0.8625]], "relaxed_in": "r²SCAN+D4", "starting_structure": "a measured one from the Crystallography Open Database", "before_relaxation": {"space_group": "Pmn2_1", "cell": {"a": 7.692, "b": 6.555, "c": 6.299}, "sites": [["Cu", "4b", 0.248, 0.176, 0], ["Cd", "2a", 0, 0.348, 0.495], ["Ge", "2a", 0, 0.679, 0.99], ["S", "2a", 0, 0.351, 0.894], ["S", "2a", 0, 0.699, 0.338], ["S", "4b", 0.226, 0.844, 0.859]]}}, "measured": ["Measured at an unlisted temperature: a = 7.692 Å, b = 6.555 Å and c = 6.299 Å (Parthé et al., Acta Crystallographica B 25, 1164, 1969; COD 2107119). The relaxed volume is 1.5% smaller. In the measured cell, the relaxed fractional coordinates put every atom within 0.08 Å of its measured place."], "notes_on_the_results": {"notes": ["Relaxed Cu₂CdGeS₄: space group Pmn2_1, 16 atoms in the primitive cell, 19.54 Å³ per atom, 4.68 g/cm³", "Neighbours: Cu has 4 S (2 at 2.28 and 2 at 2.30 Å) [CuS₄ tetrahedron, angles 103 to 115°]. Cd has 4 S (2 at 2.53 and 2 at 2.54 Å) [CdS₄ tetrahedron]. Ge has 4 S at 2.24 Å [GeS₄ tetrahedron, angles 104 to 112°]. S1 has 1 Ge at 2.24 Å, 2 Cu at 2.30 Å and 1 Cd at 2.53 Å. S2 has 1 Ge at 2.24 Å, 2 Cu at 2.28 Å and 1 Cd at 2.53 Å. S3 has 1 Ge at 2.24 Å, 2 Cu at 2.28 and 2.30 Å and 1 Cd at 2.54 Å. The shortest Cu–Cd distance is 3.70 Å, Cu–Ge 3.74 Å, Cd–Ge 3.81 Å and Cu–Cu 3.82 Å.", "Formation energy: −0.524 eV per atom, from fcc Cu (space group Fm-3m), hcp Cd (space group P6_3/mmc), Ge (space group Fd-3m) and orthorhombic S₈ (space group Fddd).", "Magnetism: no moments survive from a start with parallel spins.", "Band gap (r²SCAN+D4): 0.86 eV, direct, at Γ."]}, "run_times": {"this_calculation": ["r²SCAN+D4 single point, 3 runs (16 atoms): from 18 s (36 k-points, spin-polarised) to 22 s (128 k-points) on 4 vCPUs (AMD EPYC), summing to 61 s.", "r²SCAN+D4 relaxation (16 atoms, 72 k-points, 5 steps): 9 s on 16 vCPUs (AMD EPYC).", "r²SCAN+D4 single point with band energies (16 atoms, 72 k-points, bands at 95 k-points): 44 s on 16 vCPUs (Intel Xeon).", "r²SCAN+D4 single point with band energies (16 atoms, 72 k-points, bands at 4 k-points): 35 s on 4 vCPUs (AMD EPYC).", "Together these used 21 vCPU-minutes."]}}